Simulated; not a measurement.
{"series": "decomposition of an adsorbed fragment, as the crystal changes (reaction: Si₂H₅* → SiH₂* + SiH₃*; face: (001)-2×1; cover of the other sites: none; site: the two atoms of one dimer; other atom's group: H)", "what_changes": "the crystal", "about": "These values are gathered from the members' own records, and the series may have further members that aren't given here. A pair of members is compared in the methods that have both. The methods disagree on it if two put it in opposite orders, each by more than any stated margin, and it's otherwise too close to tell if one is within that margin. Signs are counted likewise. A percentage is null where the mean size is within the margin. Agreement between methods doesn't show that they're right.", "quantities": [{"quantity": "the barrier from the lowest earlier minimum on the surface to the saddle, in eV"}, {"quantity": "the largest rise on the whole way from the reactants to the products, any desorption included, in eV"}, {"quantity": "the reaction energy, in eV", "methods_and_checks": ["Plane-wave PAW DFT on slabs in the DFT code, with no zero-point terms. A learned potential proposed the structures, r²SCAN+rVV10 converged them, and any other method is a single point on those. This sort of step missed our check against measurements. Against a barrier that we estimated from the measured lifetime of SiH₃ on Si(001) and an assumed prefactor, with zero-point terms added and the lowest of our mechanisms, r²SCAN+rVV10 was 0.34 eV too low (36% of its size). On the same structures the error was 0.34 eV (37%) in HSE06-D3(BJ), 0.53 eV (56%) in rev-vdW-DF2, 0.40 eV (43%) in RPBE. RPBE has no dispersion term, so can put a state that dispersion binds, as it does a large adsorbed molecule, far too high. The methods' agreement is therefore also counted without it."], "members": [{"member": "Ge, at the two atoms of one dimer (Ge–Si₂H₅ and Ge–H)", "note": "Its own record lists a doubt.", "r²SCAN+rVV10": -0.4, "HSE06-D3(BJ)": -0.3, "rev-vdW-DF2": -0.23, "RPBE": -0.28}, {"member": "Si, at the two atoms of one dimer (Si–Si₂H₅ and Si–H)", "note": "Its own record lists a doubt.", "r²SCAN+rVV10": -0.88, "HSE06-D3(BJ)": -0.82, "rev-vdW-DF2": -0.78, "RPBE": -0.85}], "agreement": {"margin": 0.03, "all methods but RPBE": {"on_each_member's_sign": {"agree": 2, "disagree": 0}, "on_each_pair's_order": {"agree": 1, "disagree": 0}}, "all methods": {"on_each_member's_sign": {"agree": 2, "disagree": 0}, "on_each_pair's_order": {"agree": 1, "disagree": 0}}, "HSE06-D3(BJ) against r²SCAN+rVV10": {"on_each_member's_sign": {"agree": 2, "disagree": 0}, "on_each_pair's_order": {"agree": 1, "disagree": 0}, "mean_difference": 0.08, "mean_absolute_difference_as_percent_of_the_mean_size": 12.5, "mean_absolute_difference_in_changes_between_members_as_percent_of_their_mean_size": 8.3}, "rev-vdW-DF2 against r²SCAN+rVV10": {"on_each_member's_sign": {"agree": 2, "disagree": 0}, "on_each_pair's_order": {"agree": 1, "disagree": 0}, "mean_difference": 0.135, "mean_absolute_difference_as_percent_of_the_mean_size": 21.1, "mean_absolute_difference_in_changes_between_members_as_percent_of_their_mean_size": 14.6}, "RPBE against r²SCAN+rVV10": {"on_each_member's_sign": {"agree": 2, "disagree": 0}, "on_each_pair's_order": {"agree": 1, "disagree": 0}, "mean_difference": 0.075, "mean_absolute_difference_as_percent_of_the_mean_size": 11.7, "mean_absolute_difference_in_changes_between_members_as_percent_of_their_mean_size": 18.7}}}]}